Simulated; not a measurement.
{"formula": "ZrTi2Nb", "space_group": "Pmma", "property": "orbital make-up of the electronic states", "method": {"name": "r²SCAN, with Löwdin's projections of the states", "program": "our DFT code", "known_error": "In our tests on 61 crystals, our DFT code and VASP agreed within 0.05 eV on a centre and 1 point on a share nine times in ten, but another choice of orbitals often changes a share by 10 to 60% of itself, and typically moves a centre by 0.1 eV, or by 0.3 for an early metal's d and 0.7 for a metal's p."}, "notes": ["Our DFT code projects the states on free atoms' orbitals, made orthogonal by Löwdin's method, and our own script averages over energy, so counts and shares are approximate.", "A shell's centre is the mean energy of the middle 80% of its filled states, over all its element's atoms, and its marks are the means around their 10% and 90% points. Its count includes its share of the bonds, so a formally empty shell has one too.", "Energies are from the Fermi level, and states are counted down to −17 eV. A shell may have gaps between its marks, so its centre is a mean and needn't be a level. Weight in a distant band can pull a mark far out, and the centre too.", "Densities of states are of both spins, and are converged to about 5%, except beside narrow peaks and in dips. Those at the Fermi level are averaged over about 0.1 eV, so beside a steep edge they take in its tail.", "The rest of the states lies in shells that aren't named, such as most elements' outer s, or in no orbital, as between the atoms. Most metals' empty p shells aren't projected on, so their neighbours' counts and shares take in part of that weight."], "values": {"filled_shells": {"Zr 4d": {"electrons_per_atom": 3.2, "centre_eV": -1.48, "lower_mark_eV": -2.9, "upper_mark_eV": -0.4}, "Ti 3d": {"electrons_per_atom": 2.8, "centre_eV": -1.31, "lower_mark_eV": -2.7, "upper_mark_eV": -0.3}, "Nb 4d": {"electrons_per_atom": 4.5, "centre_eV": -1.66, "lower_mark_eV": -2.9, "upper_mark_eV": -0.5}}, "states_at_the_fermi_level_per_eV_per_atom": 0.91, "mean_states_per_eV_per_atom_in_ranges_from_the_fermi_level": {"−1.5 to 0 eV": 1.35, "−0.3 to 0 eV": 1.06, "0 to 0.3 eV": 1.07, "0 to 1.5 eV": 1.22}, "shares_at_the_fermi_level_percent": {"Ti 3d": 48, "Zr 4d": 21, "Nb 4d": 19, "the rest": 12}, "states_at_the_fermi_level_per_eV_per_atom_of_its_element": {"Zr 4d": 0.78, "Ti 3d": 0.87, "Nb 4d": 0.7}}, "structure": {"cell": {"a": 6.709, "b": 3.406, "c": 6.657}, "sites": [["Zr", "2e", 0.25, 0, 0.0029], ["Ti", "4j", 0.0293, 0.5, 0.7143], ["Nb", "2e", 0.25, 0, 0.4533]], "relaxed_in": "r²SCAN", "starting_structure": "a calculated one from the Alexandria database"}, "ground_state": {"method": "r²SCAN", "program": "our DFT code", "energy_above_hull_meV_per_atom": 52, "magnetic_order": "none"}, "notes_on_the_results": {"notes": ["Within 1.5 eV of the Fermi level the density of states, per eV and atom and averaged over about 0.1 eV, is highest (1.65) at +0.60 eV. It stays above half of that from −1.58 to +1.13 eV, which reaches beyond those 1.5 eV. Within 1.5 eV of the Fermi level it is lowest (0.82) at +1.15 eV."]}, "run_times": {"this_property": ["Our DFT code, r²SCAN single point with density of states (8 atoms, 360 k-points, 1,900-point k-mesh for the density of states): 34 s on 16 vCPUs (AMD EPYC)."]}}